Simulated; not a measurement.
{"material": "Ta2Be", "space_group": "I4/mcm (140)", "method": "Plane-wave PAW DFT in our DFT code, on a perfect, fully ordered crystal, which may really be disordered, or stable only at another pressure or temperature. The main method, r²SCAN, relaxed it at 0 K within its space group, and searched its primitive cell for a lower electronic or magnetic state. Its Fermi surface is in r²SCAN, PBEsol, LAK (the meta-GGA of Lebeda, Aschebrock and Kümmel), HSE06 and r²SCAN with spin–orbit coupling, all from that structure and any moments, with no further search. Spin–orbit coupling is left out unless it's named. The interpolated bands were cut into sheets at a row of energies, for a thermal mean at 295 K, and Chambers's formula was summed over the electrons' semiclassical orbits on them, without magnetic breakdown. Except in any section on phonons, the scattering isn't calculated. Every state is assumed to have either the same mean free path λ or the same relaxation time, whose size then cancels from the weak-field Hall coefficient. In r²SCAN, PBEsol, LAK, HSE06 and r²SCAN with spin–orbit coupling the sheets are the program's coarser ones, since the run with the usual ones failed. The Hall tensors for assumed scattering in r²SCAN, PBEsol, LAK, HSE06 and r²SCAN with spin–orbit coupling, at 295 K, and any bands' parts of them, come instead from further runs, in which our own code summed the weak-field limit of Chambers's formula over the sheets' triangles, with no orbits. Those sheets were cut at the usual accuracy, though in r²SCAN, PBEsol, LAK, HSE06 and r²SCAN with spin–orbit coupling without the program's optional refinement.", "definitions": "The Hall tensor R is that of E = (R B) × J, and is negative for electrons. Its mean is a third of its trace. The Hall density is 1/|eR|, from that mean, and counts the carriers only for a single round pocket. ρλ is the resistivity times an equal path, and its mean is that of the mean conductivity. The Hall mobility is the size of the mean R over the mean resistivity, so in an anisotropic metal it mixes directions. It's left out where the anisotropy is extreme, or puts it above the mobility for every choice of axes. The ballistic conductance is per area of the named plane. x lies along a, y in the plane of a and b, and z at right angles to both.", "tests": "Our tests, as shares of a Hall tensor's largest component (or of 0.5e-10 m³/C, if that is more), for assumed scattering: in the main method, finer meshes and sheets moved about 4,000 metals' tensors at 0 K by a median 0.3%, about one in 100 by over 10%, and the worst by 56%. Our own sum over the triangles stands in for the orbits where the usual sheets failed, where ρλ differs over tenfold between directions, or where the tensors at 0 and 295 K lie very far apart. In PBEsol, VASP with BoltzTraP2 repeated 131 cells of up to 8 atoms within a median 2.5% for equal paths and 5% for equal times, though a tenth were over about 20% off, and the worst 73%. The finer settings moved the mean transverse magnetoresistance at 100 T nm by a median 0.3% of itself and up to 20%, where it's over 0.001%. HSE06's k-mesh is twice as coarse as the others', and neither it nor the phonons' meshes were tested.", "lab_check": "Our Hall coefficients missed their lab check, which was fixed beforehand for equal paths. In 15 nonmagnetic compounds at room temperature, two of them silicides and none an aluminide, the main method's differed from the measured ones by a median 59%, with one sign wrong, and 5 of 14 elements' signs were wrong too. For equal times the compounds' differed by 57%, with no sign wrong. With the phonons' own scattering they differed by 39%, with no sign wrong, in the 14 that gave a value. Most of the measurements are of films or were read off figures, and three doubtful ones were left out. Other studies of three of our worst misses, which we looked for only afterwards, differ from those used by up to tenfold and lie nearer to ours, so these figures may overstate our errors up to twofold.", "series": ["The Be–Ta system: Hall coefficients", "Crystals in I4/mcm with 4 Ta and 2 X in the primitive cell: Hall coefficients"], "doubts": ["Some of these results are doubtful; see the notes after them."], "with_the_phonons'_scattering": "Its phonons weren't calculated, so its stability is unchecked too.", "Hall_coefficient_at_295_K_for_assumed_scattering_1e-10_m3_C": {"r²SCAN": {"equal_mean_free_paths": {"field along a": 1.81, "field along c": 5.09, "mean": 2.9}, "equal_relaxation_times": {"field along a": 1.21, "field along c": 5.18, "mean": 2.53}}, "PBEsol": {"equal_mean_free_paths": {"field along a": 1.79, "field along c": 3.91, "mean": 2.5}, "equal_relaxation_times": {"field along a": 1.01, "field along c": 4.39, "mean": 2.14}}, "LAK": {"equal_mean_free_paths": {"field along a": 1.12, "field along c": 6.77, "mean": 3.0}, "equal_relaxation_times": {"field along a": 0.87, "field along c": 6.43, "mean": 2.72}}, "HSE06": {"equal_mean_free_paths": {"field along a": 1.98, "field along c": 6.79, "mean": 3.58}, "equal_relaxation_times": {"field along a": 0.897, "field along c": 6.49, "mean": 2.76}}, "r²SCAN with spin–orbit coupling": {"equal_mean_free_paths": {"field along a": 1.78, "field along c": 5.08, "mean": 2.88}, "equal_relaxation_times": {"field along a": 0.864, "field along c": 4.89, "mean": 2.21}}}, "its_mean_for_equal_paths": {"sign": "All 5 methods with a value have it positive, though they share that assumption.", "range_across_methods_1e-10_m3_C": 1.08, "as_percent_of_their_mean_size": 36.0}, "from_that_mean": {"r²SCAN": {"sign": "as of holes", "Hall_density_1e22_per_cm3": 2.15, "Hall_density_per_atom": 0.317, "Hall_mobility_for_each_nm_of_path_cm2_V_s": 2.45}, "PBEsol": {"sign": "as of holes", "Hall_density_1e22_per_cm3": 2.5, "Hall_density_per_atom": 0.368, "Hall_mobility_for_each_nm_of_path_cm2_V_s": 2.26}, "LAK": {"sign": "as of holes", "Hall_density_1e22_per_cm3": 2.08, "Hall_density_per_atom": 0.307, "Hall_mobility_for_each_nm_of_path_cm2_V_s": 2.3}, "HSE06": {"sign": "as of holes", "Hall_density_1e22_per_cm3": 1.74, "Hall_density_per_atom": 0.257, "Hall_mobility_for_each_nm_of_path_cm2_V_s": 2.7}, "r²SCAN with spin–orbit coupling": {"sign": "as of holes", "Hall_density_1e22_per_cm3": 2.17, "Hall_density_per_atom": 0.319, "Hall_mobility_for_each_nm_of_path_cm2_V_s": 2.36}}, "by_band_in_r²SCAN_for_equal_paths": {"about": "The bands near the Fermi level, upwards in energy, but for those with next to no part. Two that a screw axis sticks together on a face of the zone count as one.", "bands": [{"percent_of_the_conductivity": 4.5, "part_of_the_mean_Hall_coefficient_1e-10_m3_C": 0.796}, {"percent_of_the_conductivity": 52.6, "part_of_the_mean_Hall_coefficient_1e-10_m3_C": 4.33}, {"percent_of_the_conductivity": 42.3, "part_of_the_mean_Hall_coefficient_1e-10_m3_C": -2.05}, {"percent_of_the_conductivity": 0.6, "part_of_the_mean_Hall_coefficient_1e-10_m3_C": -0.178}]}, "magnetoresistance": {"about": "The rise of the resistivity in a field, in % and to no finer than 0.001, for equal paths. It depends only on the field times the path. A mean is over fields and currents along x, y and z. These values have no lab check.", "transverse_mean": {"r²SCAN": {"100 T nm": 1.8, "1000 T nm": 58.0}, "PBEsol": {"100 T nm": 1.9, "1000 T nm": 57.0}, "LAK": {"100 T nm": 2.5, "1000 T nm": 62.0}, "HSE06": {"100 T nm": 2.0, "1000 T nm": 61.0}, "r²SCAN with spin–orbit coupling": {"100 T nm": 1.7, "1000 T nm": 57.0}}, "longitudinal_mean": {"r²SCAN": {"100 T nm": 0.72, "1000 T nm": 14.0}, "PBEsol": {"100 T nm": 0.75, "1000 T nm": 16.0}, "LAK": {"100 T nm": 1.1, "1000 T nm": 17.0}, "HSE06": {"100 T nm": 0.83, "1000 T nm": 16.0}, "r²SCAN with spin–orbit coupling": {"100 T nm": 0.59, "1000 T nm": 13.0}}, "in_r²SCAN_at_100_T_nm": {"field along x": {"current along x": 0.88, "current along y": 2.6, "current along z": 1.7}, "field along y": {"current along x": 2.6, "current along y": 0.88, "current along z": 1.7}, "field along z": {"current along x": 1.2, "current along y": 1.2, "current along z": 0.42}}}, "Fermi_surface": {"r²SCAN": {"rho_lambda_1e-16_ohm_m2": {"along a": 13.9, "along c": 9.16, "mean": 11.8}, "mean_speed_1e5_m_s": 4.46, "ballistic_conductance_1e15_S_m2": {"(001)": 0.719, "(100)": 0.548, "(110)": 0.571, "(101)": 0.686, "(111)": 0.664}}, "PBEsol": {"rho_lambda_1e-16_ohm_m2": {"along a": 13.5, "along c": 8.1, "mean": 11.0}, "mean_speed_1e5_m_s": 4.09, "ballistic_conductance_1e15_S_m2": {"(001)": 0.804, "(100)": 0.569, "(110)": 0.598, "(101)": 0.747, "(111)": 0.72}}, "LAK": {"rho_lambda_1e-16_ohm_m2": {"along a": 15.1, "along c": 10.3, "mean": 13.1}, "mean_speed_1e5_m_s": 4.51, "ballistic_conductance_1e15_S_m2": {"(001)": 0.642, "(100)": 0.506, "(110)": 0.519, "(101)": 0.619, "(111)": 0.601}}, "HSE06": {"rho_lambda_1e-16_ohm_m2": {"along a": 15.5, "along c": 10.3, "mean": 13.3}, "mean_speed_1e5_m_s": 5.23, "ballistic_conductance_1e15_S_m2": {"(001)": 0.635, "(100)": 0.493, "(110)": 0.508, "(101)": 0.612, "(111)": 0.592}}, "r²SCAN with spin–orbit coupling": {"rho_lambda_1e-16_ohm_m2": {"along a": 14.2, "along c": 9.56, "mean": 12.2}, "mean_speed_1e5_m_s": 4.19, "ballistic_conductance_1e15_S_m2": {"(001)": 0.693, "(100)": 0.538, "(110)": 0.555, "(101)": 0.663, "(111)": 0.643}}}, "at_0_K": {"Hall_coefficient_1e-10_m3_C": {"r²SCAN": {"equal_mean_free_paths": {"field along a": 1.83, "field along c": 4.48, "mean": 2.71}, "equal_relaxation_times": {"field along a": 1.17, "field along c": 4.93, "mean": 2.42}}}, "largest_change_of_a_component_with_finer_meshes_and_sheets_in_r²SCAN": {"equal_mean_free_paths": {"1e-10_m3_C": 0.004, "percent_of_the_largest_component": 0.1}, "equal_relaxation_times": {"1e-10_m3_C": 0.005, "percent_of_the_largest_component": 0.1}}}, "copper_calculated_likewise": {"Hall_coefficient_at_295_K_1e-10_m3_C": {"with_the_phonons'_scattering": {"r²SCAN": -0.399, "PBEsol": -0.389, "RPBE": -0.477}, "equal_mean_free_paths": {"r²SCAN": -0.357, "PBEsol": -0.358, "LAK": -0.35, "HSE06": -0.375}, "equal_relaxation_times": {"r²SCAN": -0.452, "PBEsol": -0.453, "LAK": -0.444, "HSE06": -0.472}}, "transverse_magnetoresistance_at_100_T_nm_percent": {"r²SCAN": 0.027, "PBEsol": 0.027, "LAK": 0.027, "HSE06": 0.028}}, "structure_in_r²SCAN": {"conventional_cell": {"lengths_A": [6.0134, 6.0134, 4.8921], "angles_deg": [90.0, 90.0, 90.0]}, "primitive_vectors_A": [[-3.0067, 3.0067, 2.446], [3.0067, -3.0067, 2.446], [3.0067, 3.0067, -2.446]], "fractional_sites": [["Ta", 0.6603, 0.1603, 0.8206], ["Ta", 0.3397, 0.8397, 0.1794], ["Ta", 0.1603, 0.3397, 0.5], ["Ta", 0.8397, 0.6603, 0.5], ["Be", 0.25, 0.25, 0.0], ["Be", 0.75, 0.75, 0.0]]}, "notes_on_the_results": {"doubts": ["In HSE06 the program warned of a possible lower state, with a gap or unpaired spins, though true metals can get that warning too. None was searched for."]}, "run_times": ["r²SCAN relaxation of the crystal, with a search for lower electronic states, in our DFT code (6 atoms): 197 s on 32 vCPUs (AMD EPYC).", "r²SCAN Fermi sheets at 295 K, with their orbits in a magnetic field, in our DFT code, in which at least one calculation stopped for want of memory: 31 s on 16 vCPUs (AMD EPYC).", "r²SCAN Fermi sheets at 295 K, with their orbits in a magnetic field, in our DFT code (6 atoms): 301 s on 16 vCPUs (Intel Xeon).", "r²SCAN Fermi sheets at 0 K, with their orbits in a magnetic field, in our DFT code, 2 runs (6 atoms): 30 to 68 s each on 16 vCPUs (AMD EPYC 9755, Intel Xeon).", "PBEsol Fermi sheets at 295 K, with their orbits in a magnetic field, in our DFT code, in which at least one calculation stopped for want of memory: 27 s on 16 vCPUs (AMD EPYC).", "PBEsol Fermi sheets at 295 K, with their orbits in a magnetic field, in our DFT code (6 atoms): 112 s on 16 vCPUs (Intel Xeon).", "LAK Fermi sheets at 295 K, with their orbits in a magnetic field, in our DFT code, in which at least one calculation stopped for want of memory: 57 s on 16 vCPUs (Intel Xeon).", "LAK Fermi sheets at 295 K, with their orbits in a magnetic field, in our DFT code (6 atoms): 155 s on 16 vCPUs (Intel Xeon).", "HSE06 Fermi sheets at 295 K, with their orbits in a magnetic field, in our DFT code, in which at least one calculation stopped for want of memory: 50 s on 16 vCPUs (Intel Xeon).", "HSE06 Fermi sheets at 295 K, with their orbits in a magnetic field, in our DFT code (6 atoms): 191 s on 16 vCPUs (Intel Xeon).", "r²SCAN with spin–orbit coupling Fermi sheets at 295 K, with their orbits in a magnetic field, in our DFT code, in which at least one calculation stopped for want of memory: 91 s on 16 vCPUs (AMD EPYC).", "r²SCAN with spin–orbit coupling Fermi sheets at 295 K, with their orbits in a magnetic field, in our DFT code (6 atoms): 256 s on 16 vCPUs (Intel Xeon).", "r²SCAN Fermi sheets at 295 K, for the sum over their triangles, in our DFT code, in which at least one calculation stopped for want of memory: 110 s on 16 vCPUs (Intel Xeon).", "r²SCAN Fermi sheets at 295 K, for the sum over their triangles, in our DFT code (6 atoms): 108 s on 32 vCPUs (AMD EPYC).", "PBEsol Fermi sheets at 295 K, for the sum over their triangles, in our DFT code, in which at least one calculation stopped for want of memory: 40 s on 16 vCPUs (AMD EPYC).", "PBEsol Fermi sheets at 295 K, for the sum over their triangles, in our DFT code (6 atoms): 127 s on 32 vCPUs (AMD EPYC).", "LAK Fermi sheets at 295 K, for the sum over their triangles, in our DFT code, in which at least one calculation stopped for want of memory: 34 s on 16 vCPUs (AMD EPYC).", "LAK Fermi sheets at 295 K, for the sum over their triangles, in our DFT code (6 atoms): 168 s on 32 vCPUs (Intel Xeon).", "HSE06 Fermi sheets at 295 K, for the sum over their triangles, in our DFT code, in which at least one calculation stopped for want of memory: 47 s on 16 vCPUs (AMD EPYC).", "HSE06 Fermi sheets at 295 K, for the sum over their triangles, in our DFT code (6 atoms): 100 s on 32 vCPUs (AMD EPYC).", "r²SCAN with spin–orbit coupling Fermi sheets at 295 K, for the sum over their triangles, in our DFT code, in which at least one calculation stopped for want of memory: 178 s on 16 vCPUs (Intel Xeon).", "r²SCAN with spin–orbit coupling Fermi sheets at 295 K, for the sum over their triangles, in our DFT code (6 atoms): 112 s on 32 vCPUs (AMD EPYC)."]}